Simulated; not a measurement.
{"formula": "Sr3Al2ZrO8", "space_group": "P-3m1", "property": "refractive index and optical absorption", "method": {"name": "r²SCAN by independent particles, moved to HSE06's gap, without excitons, local fields, phonons or spin–orbit coupling", "program": "dft", "known_error": "In our tests on 54 crystals with direct gaps over 1.2 eV, it missed the refractive index measured below the gap by 3% on average, while Abbe numbers were about a quarter too high, and absorption near the edge was often only half the measured."}, "notes": ["The remaining notes are on the crystal's structure and ground state.", "The gap in r²SCAN is typically 20 to 30% too narrow, by our tests."], "values": {"refractive_index_at_long_wavelengths": 1.82, "electronic_permittivity": 3.32, "refractive_index_at_589_nm": 1.85, "refractive_index_at_589_nm_by_polarisation": {"across c": 1.84, "along c": 1.88}, "birefringence_at_long_wavelengths": 0.044, "birefringence_at_589_nm": 0.045, "abbe_number": 42, "onset_of_direct_absorption_at_1_per_μm_eV": 5.17, "onset_above_band_gap_eV": 0.11, "onset_of_direct_absorption_at_10_per_μm_eV": 5.83, "direct_absorption_at_589_nm_per_μm": 0, "efficiency_of_an_ideal_solar_cell_0.5_μm_thick_by_direct_absorption_percent": 0.0}, "structure": {"cell": {"a": 5.635, "c": 7.092}, "sites": [["Sr", "1a", 0, 0, 0], ["Sr", "2d", "1/3", "2/3", 0.3432], ["Al", "2d", "1/3", "2/3", 0.7883], ["Zr", "1b", 0, 0, 0.5], ["O", "2d", "1/3", "2/3", 0.0267], ["O", "6i", 0.17, 0.83, 0.6767]], "relaxed_in": "r²SCAN", "starting_structure": "a calculated one from the Alexandria database"}, "ground_state": {"method": "r²SCAN", "program": "dft", "energy_above_hull_meV_per_atom": 71, "magnetic_order": "none"}, "notes_on_the_results": {"notes": ["Every transition is moved up by 0.92 eV, which makes the least direct gap 5.15 eV, as in HSE06. The band gap in HSE06 is 5.06 eV, and without phonons nothing is absorbed between the two.", "The transition across r²SCAN's least direct gap, at Γ, is allowed: its Kane energy 2|p|²/m is 2.45 eV, as a mean over polarisations (3.7 across c and 0.00 along c). That is summed over the 2 transitions within about 0.03 eV of the lowest.", "Some polarisation reaches 1 per μm at 5.16 eV, and at 5.52 eV all of them do, a spread of 0.35 eV. By axis, it is first reached at 5.16 eV across c and 5.52 eV along c.", "Up to 12 eV, the mean ε₂, smoothed by 0.1 eV, has peaks of 3.0 at 7.1 eV, 3.9 at 7.9 eV and 3.6 at 10.0 eV.", "The onsets share the error of HSE06's gap. In our tests on crystals other than halides to which it gave 4 to 6 eV, HSE06 missed 14 measured band gaps by 0.4 eV on average, nearly always too narrow, and 28 edges of absorption by as much, either way."]}, "run_times": {"this_property": ["HSE06 single point with band energies (14 atoms, 36 k-points, bands at 3 k-points): 17 s on 16 vCPUs (AMD EPYC).", "r²SCAN single point with independent-particle optics (14 atoms, 100 k-points, 111 bands, k·p interpolation between the k-points): 39 s on 4 vCPUs (AMD EPYC).", "r²SCAN single point with independent-particle optics (14 atoms, 100 k-points, 1 k-point for the optics, 45 empty bands): 10 s on 4 vCPUs (AMD EPYC).", "Together these used 7.8 vCPU-minutes."]}}